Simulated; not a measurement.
{"formula": "Pb2OsO5", "space_group": "Immm", "property": "electric field gradients and quadrupole couplings", "method": {"name": "r²SCAN", "program": "dft", "known_error": "These runs use the DFT code's usual PAW data, as the ground state did."}, "notes": ["The gradients are for atoms at rest. Vzz is the tensor's principal value of largest size. A coupling is the size of eQVzz/h, for the isotope's tabulated quadrupole moment Q (Stone, IAEA, INDC(NDS)-0833, 2021). A site's number counts its element's sites in the structure's order.", "Spin–orbit coupling is left out, which can move the gradients at and beside Pb and Os. In our tests it moved some heavy elements' by next to nothing, and Bi's in Bi₂Se₃ by over half.", "We haven't compared a gradient at Pb and Os with measurement, so the known error doesn't cover it.", "The gradients are those of the magnetic state, whose order, uneven filling of the orbitals or slight distortion can give a site a gradient or an asymmetry that the structure's symmetry forbids. Where it makes a site's atoms differ, the largest is given. An NQR line leaves out the hyperfine field of that order, which would split it.", "The gradient at Os depends on how its open d shell is filled, which spin–orbit coupling, left out here, can change. In our tests on four salts of Fe with nearly degenerate d orbitals, the splittings were mostly 1.6 to 3 times too large.", "The remaining notes are on the crystal's structure and ground state.", "Without a U, r²SCAN can turn an insulating oxide or halide with moments into a metal.", "The magnetic orders were compared without spin–orbit coupling, which is strong on Os, and can change which is lowest.", "r²SCAN can give a metal moments that are too large, or that the real one lacks, and can choose the wrong order."], "caution": "Some of these results are doubtful; see the notes after them.", "structure": {"cell": {"a": 3.818, "b": 5.825, "c": 10.287}, "sites": [["Pb", "4i", 0, 0, 0.331], ["Os", "2a", 0, 0, 0], ["O", "2b", 0, 0.5, 0.5], ["O", "8l", 0, 0.227, 0.1369]], "relaxed_in": "r²SCAN", "starting_structure": "a guess, made by putting other elements into another crystal's structure, and relaxing or resizing it with learned potentials"}, "values": {"sites": {"Pb": {"Vzz_1e21_V_per_m2": 4.13, "asymmetry": 0.17}, "Os": {"Vzz_1e21_V_per_m2": 6.77, "asymmetry": 0.69, "Vzz_axis": "at 16° to its shortest bond (to O)", "isotope": "189Os", "quadrupole_coupling_size_MHz": 141, "highest_NQR_line_MHz": 75.8}, "O1": {"Vzz_1e21_V_per_m2": 7.71, "asymmetry": 0.19, "isotope": "17O", "quadrupole_coupling_size_MHz": 4.77, "highest_NQR_line_MHz": 1.42}, "O2": {"Vzz_1e21_V_per_m2": -4.22, "asymmetry": 0.56, "isotope": "17O", "quadrupole_coupling_size_MHz": 2.61, "highest_NQR_line_MHz": 0.744}}}, "ground_state": {"method": "r²SCAN", "program": "dft", "energy_above_hull_meV_per_atom": 0, "magnetic_order": "antiferromagnetic"}, "notes_on_the_results": {"notes": ["By Löwdin's projections in the DFT code, Os's d orbitals hold 5.70 electrons, and dxy + dx²−y² − (dxz + dyz)/2 − dz² is −0.02, with z along the axis of Vzz. These counts move charge from anions to cations, so they compare only between sites with like neighbours, and to about 0.03 electron. A positive imbalance makes Vzz more positive, but uneven p orbitals, which aren't counted, often outweigh it.", "At Pb, O1 and O2, a coarser mesh of k-points may change the gradient by up to a quarter, or by 0.04 × 10²¹ V/m² where it is small."]}, "run_times": {"this_property": ["r²SCAN single point with electric field gradients (16 atoms, 900 k-points, spin-polarised): 93 s on 16 vCPUs (Intel Xeon).", "r²SCAN single point with electric field gradients on a coarser k-mesh as a check (16 atoms, 448 k-points, spin-polarised): 66 s on 16 vCPUs (Intel Xeon).", "r²SCAN single point (16 atoms, 448 k-points, spin-polarised): 37 s on 16 vCPUs (Intel Xeon).", "Together these used 52 vCPU-minutes."]}}